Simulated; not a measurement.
{"formula": "BaFeO3", "space_group": "P6_3/mmc", "property": "surface energy and work function", "of": {"face": "(0 0 0 1)", "terminations": ["Fe, with 3 O at 1.14 Å beneath it as cut", "3 O, with Ba at 0.09 Å beneath it as cut"]}, "method": {"name": "r²SCAN on a slab", "program": "dft"}, "notes": ["The cut breaks 21.9 Ba–O (2.84 Å) and 10.9 Fe–O (2.03 Å) bonds per nm², for the two new faces together.", "The slab's two sides differ, so its energy and stress are their means, and any pair of numbers is in the order of the terminations.", "The slab is bare and stoichiometric. A learned potential (PET-OMat) chose its cut and starting positions, from which r²SCAN relaxed it, with its middle held.", "The remaining notes are on the crystal's structure and ground state.", "Without a U, r²SCAN can turn an insulating oxide or halide with moments into a metal.", "r²SCAN can give a metal moments that are too large, or that the real one lacks, and can choose the wrong order."], "caution": "Some of these results are doubtful; see the notes after them.", "structure": {"cell": {"a": 5.626, "c": 13.661}, "sites": [["Ba", "2b", 0, 0, 0.25], ["Ba", "4f", "1/3", "2/3", 0.0903], ["Fe", "2a", 0, 0, 0], ["Fe", "4f", "1/3", "2/3", 0.6561], ["O", "6h", 0.5218, 0.0436, 0.25], ["O", "12k", 0.1724, 0.3448, 0.5834]], "relaxed_in": "r²SCAN", "starting_structure": "a calculated one from the Materials Project", "slab": {"atoms": 30, "thickness_A": 13.7, "surface_cell": {"a": 5.63, "b": 5.63, "gamma": 120.0}}}, "values": {"mean_surface_energy_J_per_m2": null, "work_function_eV": null}, "ground_state": {"method": "r²SCAN", "program": "dft", "energy_above_hull_meV_per_atom": 23, "magnetic_order": "ferromagnetic"}, "notes_on_the_results": {"notes": ["The slab, or the cell that it's set against, may not have kept the crystal's state of spins and orbitals. So its figures are unreliable, and none is given as a value.", "In r²SCAN+U (U = 2.5 eV on Fe) the crystal is a metal. Here it's relaxed and cut without the U, which our slabs keep only for closed shells, or for magnets with a clear gap. The slab's d or f electrons may still have settled in other orbitals than the crystal's, which isn't checked directly.", "The remaining notes are on the crystal's structure and ground state.", "The crystal lies 23 meV per atom above another structure of this formula, in space group R3m.", "The ground state's Fermi level lies about 0.4 eV above a gap of about 0.6 eV, with 2 electrons between them for every 30 atoms."], "on_the_method": {"known_error": "None applies, since it gives no value."}}, "run_times": {"this_property": ["The learned potential PET-OMat, first guess at the structure, which DFT may not use (30 atoms): 8 s on 4 vCPUs (AMD EPYC).", "The learned potential PET-OMat, screening and relaxations of candidate slabs, 4 runs: from 75 s (at most 96 atoms, 1 face) to 3.6 min (at most 159 atoms, 8 faces) on 16 vCPUs (Intel Xeon), summing to 8.4 min.", "r²SCAN relaxation in a fixed cell, 5 runs (spin-polarised, cell with vacuum): from 70 s (30 atoms, 49 k-points, 8 steps) to 31 min (90 atoms, 21 k-points, 13 steps) on 16 vCPUs (AMD EPYC), summing to 57 min.", "r²SCAN single point, 9 runs (spin-polarised): from 37 s (30 atoms, 500 k-points) to 14 min (90 atoms, 40 k-points, cell with vacuum) on 16 vCPUs (AMD EPYC), summing to 45 min.", "Together these used 29 vCPU-hours.", "These runs were for 5 cuts of its faces together."]}}